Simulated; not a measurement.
{"formula": "CsMgAsO4·6H2O", "space_group": "F-43m", "property": "relaxed structure and formation energy", "method": {"name": "r²SCAN", "program": "dft", "known_error": "On oxides and halides in our tests, it missed measured formation enthalpies by 0.07 eV per atom and volumes by 1% on average. Its competing phases and elements may have used one too. Put on one zero, their energies agreed within 0.13 meV per atom in nine of ten, but about one magnetic run in fifty ended in another state."}, "notes": ["The hull is built from a list of measured and predicted phases of these elements, in the same method. Most of those were relaxed by a learned potential and then loosely by DFT, which in a few left the potential's cell as it was.", "The formation energy leaves out zero-point energy, which matters with so much hydrogen.", "A label such as O1 counts that element's sites, in the structure's order.", "Our list of phases has no other structure of this formula, so none was compared.", "The gap in r²SCAN is typically 20 to 30% too narrow, by our tests."], "caution": "Some of these results are doubtful; see the notes after them.", "values": {"formation_energy_eV_per_atom": -1.373, "energy_above_hull_meV_per_atom": 0, "cohesive_energy_eV_per_atom": 3.84, "band_gap_eV": 4.98, "gap_is_direct": false, "least_direct_gap_eV": 5.02, "density_g_per_cm3": 2.55, "volume_Å3_per_atom": 10.52, "magnetic_order": "none", "dimensions_of_bonding": 3, "is_polar": false, "nearest_neighbours_Å": {"H–O": 0.99, "As–O": 1.69, "Mg–O": 2.07, "Cs–O": 3.63}, "neighbours": {"Cs": "12 O at 3.63 Å [distorted CsO₁₂ cuboctahedron; 12 more O at 4.33 Å]", "Mg": "6 O at 2.07 Å [MgO₆ octahedron]", "H": "1 O at 0.99 Å, facing 1 O at 1.65 Å (O–H···O 177°)", "As": "4 O at 1.69 Å [AsO₄ tetrahedron]", "O1": "3 H at 1.65 Å (bonded to other atoms) and 1 As at 1.69 Å", "O2": "2 H at 0.99 Å (109° apart), 1 Mg at 2.07 Å and 2 Cs at 3.63 Å"}, "lowest_mixture_of_other_formulas": [{"formula": "H2O", "space_group": "Cmc2_1", "share_of_atoms": 0.36, "formation_energy_eV_per_atom": -1.045, "structure_is_from": "the Materials Project"}, {"formula": "Mg2(AsO4)(OH)·3H2O", "space_group": "P2_1/c", "share_of_atoms": 0.36, "formation_energy_eV_per_atom": -1.609, "structure_is_by_analogy": true}, {"formula": "Cs2HAsO4·2H2O", "space_group": "P2_1/c", "share_of_atoms": 0.28, "formation_energy_eV_per_atom": -1.438, "structure_is_from": "the Materials Project"}], "energy_above_that_mixture_meV_per_atom": -15}, "measured": ["Measured at an unlisted temperature: a = 10.161 Å (Weil, Acta Crystallographica E, 2008; COD 2220514). The relaxed volume is 0.2% larger. In the measured cell, the relaxed fractional coordinates put every atom but H within 0.02 Å of its measured place, and every H within 0.20 Å. A measured place of H is often rough, above all where it was found with X-rays, which hardly see H and put it too near the atom that it is bonded to.", "Measured: density 2.54 g/cm³ (291.35 K).", "Measured: volume 10.49 Å³/atom (293 K, diffraction)."], "structure": {"cell": {"a": 10.169}, "sites": [["Cs", "4a", 0, 0, 0], ["Mg", "4c", 0.25, 0.25, 0.25], ["H", "48h", 0.1938, 0.1938, 0.5102], ["As", "4b", 0.5, 0.5, 0.5], ["O", "16e", 0.5961, 0.5961, 0.5961], ["O", "24g", 0.0462, 0.25, 0.25]], "relaxed_in": "r²SCAN", "before_relaxation": {"source": "a measured one from the Crystallography Open Database", "space_group": "F-43m", "cell": {"a": 10.161}, "sites": [["Cs", "4a", 0, 0, 0], ["Mg", "4c", 0.25, 0.25, 0.25], ["H", "48h", 0.205, 0.205, 0.499], ["As", "4b", 0.5, 0.5, 0.5], ["O", "16e", 0.5955, 0.5955, 0.5955], ["O", "24g", 0.0469, 0.25, 0.25]]}}, "notes_on_the_results": {"notes": ["DFT reaches this structure both by itself and after a learned potential has taken the relaxation's first steps. No distortion of lower symmetry was looked for, except any that an order of spins or orbitals brings, so the crystal may be unstable against one.", "In a separate calculation of its elastic constants at 0 K, a strain lowered the structure's energy, so it came out mechanically unstable. These values are for it undistorted.", "The formation energy is relative to bcc Cs, hcp Mg, H₂ molecules, black As (not its usual form) and O₂ molecules.", "The relaxed crystal is itself among the listed phases, one from the Materials Project, and the Materials Project or the COD lists a sample in its space group.", "No moments survive from a start with parallel spins.", "The band gap is indirect, from L to Γ. The least direct gap lies at Γ."]}, "run_times": {"relaxation_and_ground_state": ["r²SCAN single point, 2 runs (25 atoms, 4×4×4 k-mesh, spin-polarised): 16 to 17 s each on 4 vCPUs (AMD EPYC).", "r²SCAN relaxation, 3 runs (25 atoms): from 10 s (3×3×3 k-mesh, 4 steps) to 17 s (4×4×4 k-mesh, 5 steps) on 4 vCPUs, summing to 42 s.", "r²SCAN relaxation (25 atoms, 6×6×6 k-mesh, 2 steps): 7 s on 16 vCPUs (AMD EPYC).", "r²SCAN single point with band energies, 2 runs (25 atoms, 4×4×4 k-mesh): 10 s (bands at 5 k-points) and 14 s (bands at 20 k-points) on 4 vCPUs (AMD EPYC).", "Together these used 8.5 vCPU-minutes."]}}